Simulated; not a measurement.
{"formula": "Na6O(AsO4)Br", "space_group": "F-43m", "property": "orbital make-up of the electronic states", "method": {"name": "r²SCAN, with Löwdin's projections of the states", "program": "our DFT code", "known_error": "In our tests on 61 crystals, our DFT code and VASP agreed within 0.05 eV on a centre and 1 point on a share nine times in ten, but another choice of orbitals often changes a share by 10 to 60% of itself, and typically moves a centre by 0.1 eV, or by 0.3 for an early metal's d and 0.7 for a metal's p."}, "notes": ["Our DFT code projects the states on free atoms' orbitals, made orthogonal by Löwdin's method, and our own script averages over energy, so counts and shares are approximate.", "A shell's centre is the mean energy of the middle 80% of its filled states, over all its element's atoms, and its marks are the means around their 10% and 90% points. Its count includes its share of the bonds, so a formally empty shell has one too.", "What a shell has below the lowest energy that is counted, as in the 2s bands of N, O and F, is left out, so its count can be short.", "Energies are from the valence-band top, and states are counted down to −12 eV, or −17 for As 4s. A shell may have gaps between its marks, so its centre is a mean and needn't be a level. Weight in a distant band can pull a mark far out, and the centre too.", "The shares of the highest filled and the lowest empty state are means over any states that are degenerate with them. Those within 0.3 eV can differ, since a flatter band nearby can outweigh that state.", "These states are calculated without spin–orbit coupling, which would split Br 4p.", "The remaining notes are on the crystal's structure and ground state.", "The gap in r²SCAN is typically 20 to 30% too narrow, by our tests."], "caution": "Some of these results are doubtful; see the notes after them.", "structure": {"cell": {"a": 9.541}, "sites": [["Na", "24f", 0.2349, 0, 0], ["As", "4c", 0.25, 0.25, 0.25], ["O", "4a", 0, 0, 0], ["O", "16e", 0.3527, 0.3527, 0.3527], ["Br", "4d", 0.75, 0.75, 0.75]], "relaxed_in": "r²SCAN", "starting_structure": "a calculated one, made by putting other elements into a structure from the Materials Project or the Crystallography Open Database and relaxing it with the learned potential PET-OMat"}, "values": {"filled_shells": {"As 4s": {"electrons_per_atom": 0.5, "centre_eV": -8.82, "lower_mark_eV": -8.9, "upper_mark_eV": -8.8}, "As 4p": {"electrons_per_atom": 1.2, "centre_eV": -5.32, "lower_mark_eV": -5.4, "upper_mark_eV": -4.8}, "O 2p": {"electrons_per_atom": 5.2, "centre_eV": -2.44, "lower_mark_eV": -5.6, "upper_mark_eV": 0.0}, "Br 4p": {"electrons_per_atom": 5.7, "centre_eV": -2.31, "lower_mark_eV": -3.0, "upper_mark_eV": -2.0}}, "shares_within_0.3_eV_of_the_valence_band_top_percent": {"O 2p": 91, "Br 4p": 1, "the rest": 8}, "shares_within_0.3_eV_of_the_conduction_band_bottom_percent": {"O 2p": 8, "As 4s": 5, "Br 4p": 1, "the rest": 86}, "shares_of_the_highest_filled_state_percent": {"O 2p": 92, "Br 4p": 2, "the rest": 6}, "shares_of_the_lowest_empty_state_percent": {"O 2p": 6, "As 4s": 5, "the rest": 89}}, "ground_state": {"method": "r²SCAN", "program": "our DFT code", "energy_above_hull_meV_per_atom": 7, "magnetic_order": "none"}, "notes_on_the_results": {"notes": ["The rest of the states lies in shells that aren't named, such as most elements' outer s, or in no orbital, as between the atoms. At the conduction-band bottom it is so large that the named shells are a poor description. Most metals' empty p shells aren't projected on, so their neighbours' counts and shares take in part of that weight."]}, "run_times": {"this_property": ["Our DFT code, r²SCAN single point with density of states (13 atoms, 5×5×5 k-mesh, 10×10×10 k-mesh for the density of states): 14 s on 16 vCPUs (Intel Xeon)."]}}